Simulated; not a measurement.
{"what": "The passage of one Cd atom through monolayer h-BN with a divacancy.", "series": ["Metals through monolayer h-BN with a divacancy (the metal changes)", "Cd through openings in monolayer h-BN (the opening changes)", "Cd through sheets with a divacancy (the sheet changes)"], "method": "Plane-wave PAW DFT in our DFT code, with a smooth cutoff about 510 eV, Gaussian smearing of 0.01 eV, a dipole correction and a search for lower electronic states at each minimum and top. Structures, and every value that names no other method, are from r²SCAN+rVV10 on Γ alone, at its own lattice constant. The values of HSE06+rVV10, rev-vdW-DF2, RPBE are single points at those structures, and not their own minima or saddles. HSE06's rVV10 has our DFT code's own fitted damping. RPBE has no dispersion. The periodic cell is neutral, with one guest, and the sheet free-standing, with no substrate, metal film or field. Energies are static, with no zero-point or thermal terms, and with collinear spin and no spin–orbit coupling.", "search": "The learned potential PET-MAD-S 1.6 proposed the structures: it dropped the atom on up to ten spots of each face (or of one, where they're alike) and put it at 16 random places in the sheet, all within 2.5 Å of the defect's middle, and relaxed 1 way through, of which 1 had its minima relaxed in DFT. The minima and tops given here were then relaxed in r²SCAN+rVV10, with every atom free and the cell fixed, the tops by a climbing elastic band. The atom was also dropped into the widest channel in r²SCAN+rVV10 itself. The path is the lowest over all those hops, which may be joined through copies by symmetry. Hops that looked far lower than the highest weren't climbed. No path was tried on which the atom stays behind in place of one of the sheet's, so a lower route may exist.", "lab_check": "The barriers are unchecked, as we found no measured one for a metal's passage through a known opening. Against related measurements, mostly on supported sheets or bulk crystals, r²SCAN+rVV10 missed two of our marks. Taking a top under the free atom's energy plus 0.3 eV as passable, it gave 4 of 5 reported outcomes (3 of them inferred with DFT's help), but not the only one that was blocked, Au at bilayer silica. For K on graphene it gave a binding 46% (0.46 eV) stronger, and a height just over 7% lower, than those on graphite, against marks of 25% and 7%. It met our marks on 6 bond lengths in graphene's holes (1.2% off on average; 4 are EXAFS fits of N-doped carbon powders) and on adatoms' sites and magnetism (5 of 6 right, but not Co's site).", "known_errors": "The search can miss a lower path or minimum. A second one, with other random starts and twice the effort, moved 5 of 58 random cases' barriers by over 0.1 eV: one down by 0.4 eV (53%), and four up by 8 to 14%. Another learned potential led DFT to a barrier over 0.1 eV lower in 2 of 27 (by 4 to 5%), and to such a deeper minimum in 1 of 28 (by 7% of its binding). Cells about twice as large moved 10 barriers by 0.05 eV on average (1.5% of their mean, but 45% of the smallest), and their binding energies by up to 7%, though the cases that depend most on the k-mesh weren't among them. In 4 cases VASP, on the same structures, differed by up to 0.02 eV in the barrier (at most 8%) and up to 0.13 eV in the binding energy (29% of that one).", "definitions": "A minimum counts if the guest has pulled none of the sheet's atoms from its place and lies within 3.3 Å of the defect's axis, or else only where no other was found. A landing is the lowest such one that an atom dropped from that side relaxed into, which can lie within the sheet, or at which the proposed paths stopped at over 0.5 Å from the middle on that side, if the way from there has the same top. A barrier is the path's top over that landing, so it leaves out the energy to get away again afterwards. The binding energy is the free atom's and the empty sheet's, less that of the deepest minimum that counts, which needn't lie on the path. A height is over the sheet's middle plane, as that lies about the atom. The solid metal is hcp Cd.", "empty_sheet": {"cell": "B35N35", "unstrained_lattice_constant_A": 2.499, "faces_are_alike": true, "widest_straight_channel_radius_to_the_nuclei_A": 1.9, "buckling_A": 0.02, "cell_moment_muB": {"r²SCAN+rVV10": 0.0, "HSE06+rVV10": 0.0, "rev-vdW-DF2": 0.0, "RPBE": 0.0}, "highest_filled_and_lowest_empty_level_from_the_upper_vacuum_eV": {"r²SCAN+rVV10": [-6.04, -4.43], "HSE06+rVV10": [-6.59, -4.02]}, "about": "This is the lowest form that was found from starts near the plain cut. One whose atoms have hopped to other sites could be lower.", "largest_move_as_the_opening_relaxed_A": 0.24}, "free_atom_moment_muB": {"r²SCAN+rVV10": 0.0, "HSE06+rVV10": 0.0, "rev-vdW-DF2": 0.0, "RPBE": 0.0}, "outcome": "In r²SCAN+rVV10 the opening holds the atom 3.7 eV more tightly than the perfect sheet does, so getting away costs more than passing.", "energies": {"barrier_from_above_eV": {"r²SCAN+rVV10": 0.03, "HSE06+rVV10": 0.03, "rev-vdW-DF2": 0.04, "RPBE": 0.07}, "binding_energy_eV": {"r²SCAN+rVV10": 3.89, "HSE06+rVV10": 3.92, "rev-vdW-DF2": 3.3, "RPBE": 2.46}, "top_over_the_free_atom_eV": {"r²SCAN+rVV10": -3.86, "HSE06+rVV10": -3.89, "rev-vdW-DF2": -3.25, "RPBE": -2.39}, "deepest_minimum_over_the_solid_metal_eV": {"r²SCAN+rVV10": -2.56}, "top_over_the_solid_metal_eV": {"r²SCAN+rVV10": -2.53}, "deepest_minimum_over_an_adatom_on_the_perfect_sheet_eV": {"r²SCAN+rVV10": -3.72, "HSE06+rVV10": -3.76, "rev-vdW-DF2": -3.16, "RPBE": -2.58}, "top_over_an_adatom_on_the_perfect_sheet_eV": {"r²SCAN+rVV10": -3.69, "HSE06+rVV10": -3.73, "rev-vdW-DF2": -3.12, "RPBE": -2.51}}, "agreement": {"barrier_from_above": "The 4 functionals span 0.04 eV, and agree on the sign.", "binding_energy": "The 4 functionals span 1.46 eV (38% of r²SCAN+rVV10's value), and agree on the sign.", "top_over_the_free_atom": "The 4 functionals span 1.50 eV (39% of r²SCAN+rVV10's value), and agree on the sign."}, "landing_from_above": {"height_A": 0.46, "nearest_neighbours_A": {"N": [2.02, 2.03], "B": [2.14, 2.14]}, "guest_hirshfeld_moment_muB": 0.0, "guest_bader_charge_e": 0.63, "largest_move_of_a_sheet_atom_A": 0.69, "cell_moment_muB": {"r²SCAN+rVV10": 0.0, "HSE06+rVV10": 0.0, "rev-vdW-DF2": 0.0, "RPBE": 0.0}, "highest_filled_and_lowest_empty_level_from_the_upper_vacuum_eV": {"r²SCAN+rVV10": [-5.75, -2.35], "HSE06+rVV10": [-6.32, -2.18]}}, "top_of_the_path": {"height_A": 0.21, "nearest_neighbours_A": {"N": [2.01, 2.02], "B": [2.11, 2.12]}, "guest_hirshfeld_moment_muB": 0.0, "guest_bader_charge_e": 0.61, "largest_move_of_a_sheet_atom_A": 0.72, "cell_moment_muB": {"r²SCAN+rVV10": 0.0, "HSE06+rVV10": 0.0, "rev-vdW-DF2": 0.0, "RPBE": 0.0}, "highest_filled_and_lowest_empty_level_from_the_upper_vacuum_eV": {"r²SCAN+rVV10": [-5.82, -2.28], "HSE06+rVV10": [-6.38, -2.11]}, "energy_of_bending_the_sheet_alone_eV": 1.38}, "path": {"about": "From above to below, in r²SCAN+rVV10. Energies count from the landing from above, and the images' include the smearing's entropy.", "steps": [{"minimum_eV": 0.0, "height_A": 0.46, "nearest_neighbours_A": {"N": [2.02, 2.03], "B": [2.14, 2.14]}}, {"hop": "climbed", "top_eV": 0.03, "images_height_A": [0.46, 0.37, 0.21, -0.16, -0.46], "images_eV": [0.0, 0.02, 0.03, 0.03, 0.0], "images_cell_moment_muB": [0, 0, 0, 0, 0]}, {"minimum_eV": 0.0, "height_A": -0.46, "nearest_neighbours_A": {"N": [2.02, 2.03], "B": [2.14, 2.14]}}], "crosses_this_far_from_the_axis_A": 0.1}, "structures": {"about": "Cartesian positions in Å, from r²SCAN+rVV10, of the guest and of 24 of the sheet's atoms about its way.", "cell": [[14.996, 0.0, 0.0], [-7.498, 12.987, 0.0], [0.0, 0.0, 14.0]], "empty": ["B -1.95 2.53 0.00", "N -0.71 1.88 0.00", "N -1.90 3.98 0.00", "B 1.90 -3.95 0.00", "B 0.79 -1.63 0.00", "N 1.93 -2.51 0.00", "B 1.81 0.13 0.00", "N 3.14 -0.41 0.00", "B 0.60 2.41 0.00", "N 1.81 1.63 0.00", "B -0.63 4.66 0.00", "N 0.61 3.90 0.00", "B 3.19 -1.84 0.00", "B 4.37 0.33 0.00", "B 3.07 2.43 0.00", "N -4.39 -0.34 0.00", "B -4.35 -1.78 0.00", "N -3.07 -2.48 0.00", "B -3.17 0.42 0.00", "N -1.98 -0.32 -0.01", "N -3.20 1.85 0.00", "B -0.57 -3.87 0.00", "B -1.79 -1.72 0.00", "N -0.51 -2.38 0.00"], "landing_from_above": ["Cd -0.07 0.04 0.79", "B -1.83 2.55 0.41", "N -0.56 2.00 0.66", "N -1.87 3.99 0.15", "B 1.87 -3.99 0.05", "B 0.58 -1.96 0.37", "N 1.85 -2.54 0.22", "B 1.98 0.48 0.41", "N 3.13 -0.34 0.24", "B 0.64 2.64 0.34", "N 1.92 1.89 0.28", "B -0.63 4.72 0.01", "N 0.65 4.04 0.02", "B 3.11 -1.79 0.18", "B 4.39 0.38 0.07", "B 3.16 2.57 0.03", "N -4.39 -0.38 0.10", "B -4.40 -1.82 -0.05", "N -3.17 -2.58 -0.06", "B -3.13 0.31 0.38", "N -2.01 -0.52 0.62", "N -3.09 1.78 0.36", "B -0.65 -4.03 -0.03", "B -1.97 -1.88 0.27", "N -0.67 -2.61 0.22"], "top_of_the_path": ["Cd -0.09 0.03 0.35", "B -1.84 2.53 0.38", "N -0.59 1.96 0.70", "N -1.87 3.99 0.25", "B 1.87 -3.99 -0.13", "B 0.57 -1.94 -0.09", "N 1.85 -2.53 -0.04", "B 1.98 0.47 0.45", "N 3.12 -0.34 0.28", "B 0.63 2.63 0.56", "N 1.93 1.88 0.53", "B -0.62 4.72 0.23", "N 0.65 4.05 0.34", "B 3.10 -1.79 0.10", "B 4.39 0.38 0.21", "B 3.17 2.58 0.33", "N -4.39 -0.38 -0.15", "B -4.40 -1.82 -0.26", "N -3.18 -2.58 -0.38", "B -3.11 0.33 -0.06", "N -1.96 -0.47 -0.20", "N -3.08 1.78 0.16", "B -0.64 -4.03 -0.33", "B -1.95 -1.86 -0.33", "N -0.66 -2.59 -0.32"]}, "run_times": ["relaxation with r²SCAN+rVV10 in our DFT code (2 atoms): 4 s on 8 vCPUs (AMD EPYC).", "starting structures, relaxed by the learned potential PET-MAD-S 1.6 (70 atoms): 67 s on 4 vCPUs (AMD EPYC).", "r²SCAN+rVV10 relaxations in our DFT code, with searches for lower electronic states, 21 runs (70 to 71 atoms): 45 to 271 s each on 16 vCPUs (AMD EPYC, Intel Xeon, Intel Xeon Platinum 8488C).", "a search for resting places and paths, by the learned potential PET-MAD-S 1.6 (71 atoms): 113 s on 8 vCPUs (Intel Xeon).", "r²SCAN+rVV10 climbing elastic band in our DFT code, with a search for lower electronic states at its top (71 atoms): 361 s on 16 vCPUs (AMD EPYC).", "single points in our DFT code, with searches for lower electronic states, by r²SCAN+rVV10, rev-vdW-DF2, RPBE, 4 runs (1 to 71 atoms): 33 to 1,091 s each on 16 vCPUs (AMD EPYC, Intel Xeon).", "HSE06+rVV10 single point in our DFT code, started from r²SCAN+rVV10's, with searches for lower electronic states, 2 runs (71 atoms): 487 to 746 s each on 16 vCPUs (AMD EPYC 9755, Intel Xeon).", "single points in our DFT code, with searches for lower electronic states, by r²SCAN+rVV10 (70 atoms): 144 s on 16 vCPUs (Intel Xeon).", "HSE06+rVV10 single point in our DFT code, started from r²SCAN+rVV10's, with searches for lower electronic states, 2 runs (1 to 70 atoms): 11 to 25 s each on one H200.", "r²SCAN+rVV10 relaxation of the solid metal in our DFT code (2 atoms): 16 s on 8 vCPUs (Intel Xeon)."]}